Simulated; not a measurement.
{"formula": "Sn2P2S6", "space_group": "Pc", "property": "the gap's shift by zero-point motion and by warming, and its slope", "method": {"name": "the gap with temperature, starting from the crystal as relaxed in r²SCAN", "program": "VASP 6.6.1; our DFT code; the learned potential PET-OMAD; the learned potential PET-MAD", "settings": {"functional": "r2SCAN"}, "run_in": "r²SCAN", "in_general": "Second-order perturbation theory (Allen, Heine and Cardona, non-adiabatic) shifts the ground state's band edges by PBEsol's or r²SCAN's harmonic phonons, corrected for long polar waves. Thermal expansion comes from a learned potential, which relaxes the crystal itself, and its effect from the ground state's method. Anharmonicity, spin–orbit coupling and excitons are omitted. PBE's zero-point shifts mostly lie within 25% of measured ones (Miglio and others, 2020), and slopes are usually too gentle. A run that names no functional takes r²SCAN where the tool allows that for the crystal, and otherwise PBEsol. In our tests on 15 crystals, r²SCAN's zero-point shifts were 40% over measured ones at the median. PBEsol's shifts are ABINIT's or Quantum ESPRESSO 7.5's, with our own pseudopotentials. r²SCAN's are VASP's, from displaced supercells. Our scripts join the sums and work out α, the expansion, supercells' force constants and, outside ABINIT, the longest waves."}, "values": {"zero-point_shift_of_the_gap_with_r²SCAN's_phonons_in_meV": null, "shift_of_the_gap_at_300_K_from_the_static_crystal's_with_r²SCAN's_phonons_in_meV": null, "change_of_the_gap_with_temperature_near_300_K_with_r²SCAN's_phonons_in_meV/K": null, "change_of_the_gap_with_temperature_near_300_K_at_a_fixed_lattice_with_r²SCAN's_phonons_in_meV/K": -1.082, "zero-point_shift_of_the_gap_at_a_fixed_lattice_with_r²SCAN's_phonons_in_meV": -191, "shift_of_the_gap_at_300_K_at_a_fixed_lattice_with_r²SCAN's_phonons_in_meV": -441, "band_gap_at_300_K_with_r²SCAN's_phonons_in_eV": null, "Fröhlich_coupling_α_of_the_more_strongly_coupled_carrier_with_r²SCAN's_phonons": 3.9}, "structure": {"cell": {"a": 6.601, "b": 7.577, "c": 11.885, "beta": 123.88}, "sites": [["Sn", "2a", 0, 0.1042, 0], ["Sn", "2a", 0.4599, 0.3623, 0.5175], ["P", "2a", 0.08, 0.3628, 0.6414], ["P", "2a", 0.3289, 0.1435, 0.7708], ["S", "2a", 0.101, 0.0527, 0.2494], ["S", "2a", 0.3121, 0.4507, 0.1524], ["S", "2a", 0.4889, 0.0681, 0.6723], ["S", "2a", 0.5569, 0.2309, 0.9612], ["S", "2a", 0.8575, 0.2513, 0.4562], ["S", "2a", 0.905, 0.4525, 0.726]], "relaxed_in": "r²SCAN", "starting_structure": "a measured one from the Crystallography Open Database"}, "notes_on_the_results": {"notes": ["The gap with temperature, by the non-adiabatic theory of Allen, Heine and Cardona in VASP, with r²SCAN's electrons and harmonic phonons in the ground state's own cell. Between the ground state's band edges this calculation has a gap of 2.39 eV.", "At a fixed lattice, zero-point motion moves the valence edge (at a point near k = (0.06, 0.29, −0.07)) by +99 meV and the conduction edge (at a point near k = (0.5, 0.21, −1)) by −92, and so the gap by −191. At 300 K these are +234, −207 and −441 meV.", "For comparison, the long-range field of polar phonons alone would bind a hole by 72 meV (α = 3.9, with ⟨√m⟩² = 1.5 electron masses), and an electron by 50 meV (α = 2.7, with ⟨√m⟩² = 0.77 electron masses). That is Fröhlich's αħω, with ε∞ = 6.5, ε₀ = 24.2 and a mean polar phonon of 19 meV. The Born charges and ε∞ are by perturbation theory in our DFT code, with r²SCAN.", "The phonons' mean energy is 29 meV. The atoms' root mean square displacements along one axis at 0 and 300 K are, in pm: P 5.0 and 12.3; S 6.1 and 14.7; Sn 5.1 and 16.4.", "The crystal distorts, or has imaginary modes at rest or under a slight strain, in the learned potential PET-OMAD, which relaxes the structure in place of DFT. The thermal expansion is left out, since in the learned potential PET-MAD, which relaxes the structure in place of DFT, some modes change so steeply with strain that the approximation fails by 300 K, as it does near a soft mode or in a very anharmonic crystal. Taken at face value it gives a mean linear coefficient of 15.4 × 10⁻⁶/K. Any expansion would have been doubtful here, as the learned potential that gives it has no dispersion, which layers, chains and molecules need.", "Without the expansion there are no totals. At a fixed lattice, the gap changes by −1.082 meV/K near 300 K.", "The phonons were calculated in one supercell, of 80 atoms and with one wave vector for its electrons, and interpolated to a mesh of 12×12×6, with a correction for longer polar waves. Halving that mesh moves the shifts at 0 and 300 K by 28 and 10 meV, and the slope by 0.15 meV/K, so they are rough. Another valley lies close to the valence edge, and may shift differently. The sum's broadening, of 20 meV, makes the polar phonons' part of the slope a tenth or two too steep. The interpolation has the atoms' dipoles but not their quadrupoles, which overstates the piezoelectric coupling to sound, and can steepen the gap's fall by a few hundredths of a meV/K. The valence edge's shift was taken 0.07 Å⁻¹ from it, at the nearest point that the sums' meshes hold, which makes it less sure. The conduction edge's shift was taken 0.03 Å⁻¹ from it, at the nearest point that the sums' meshes hold, which makes it less sure."]}, "run_times": {"this_calculation": ["Our DFT code, r²SCAN single point (20 atoms, 36 k-points): 11 s on 4 vCPUs (AMD EPYC).", "Our DFT code, r²SCAN DFPT permittivity and Born charges with their ground state (20 atoms, 36 k-points, further k-points of its own for the field's response): 62 s on 16 vCPUs (AMD EPYC).", "The learned potential PET-OMAD, relaxation (20 atoms): 13 s on 16 vCPUs (Intel Xeon).", "The learned potential PET-MAD, relaxation, and quasi-harmonic phonons in supercells (20-atom unit cell): 2.8 min on 16 vCPUs (Intel Xeon).", "Our DFT code, r²SCAN single point with band energies, 3 runs (20 atoms, 24 k-points, bands at 1 k-point): 15 to 20 s each on 4 vCPUs (AMD EPYC), summing to 53 s.", "Our DFT code, r²SCAN single point with band energies, 2 runs (20 atoms, 24 k-points, bands at 20 k-points): 11 to 13 s each on 16 vCPUs (AMD EPYC)."]}}